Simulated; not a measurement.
{"formula": "Ba3TmRu2O9", "space_group": "P6_3/mmc", "property": "a calculation that gave no result", "of": {"calculation": "the phonons' Boltzmann equation", "settings": {"functional": "r2SCAN", "temperature": 300, "grain": 100}}, "method": {"name": "the phonons' Boltzmann equation, for the crystal as relaxed in r²SCAN", "program": "our DFT code"}, "notes": ["The remaining notes are on the crystal's structure and ground state.", "Tm is calculated as trivalent, with its 4f electrons held in the core, so their moment and levels are left out. Its PAW file is pslibrary's, regenerated with an added f projector that was set by agreement with VASP.", "Tm's empty 4f level may really lie below the conduction band, and narrow the gap.", "r²SCAN can choose the wrong magnetic order, or give one to a crystal that really has none."], "caution": "The crystal's structure or ground state is in some doubt; see the notes after the results.", "structure": {"cell": {"a": 5.886, "c": 14.348}, "sites": [["Ba", "2b", 0, 0, 0.25], ["Ba", "4f", "1/3", "2/3", 0.096], ["Tm", "2a", 0, 0, 0], ["Ru", "4f", "1/3", "2/3", 0.6609], ["O", "6h", 0.5111, 0.0222, 0.25], ["O", "12k", 0.1746, 0.3492, 0.5872]], "relaxed_in": "r²SCAN", "starting_structure": "a measured one from the Crystallography Open Database"}, "ground_state": {"method": "r²SCAN", "program": "our DFT code", "energy_above_hull_meV_per_atom": 0, "magnetic_order_without_4f_moments": "antiferromagnetic"}, "notes_on_the_results": {"notes": ["The conductivity isn't settled, since in 4 of the 22 pairs of displaced supercells the electrons settled with other magnetic moments than the crystal's at rest.", "The remaining notes are on the crystal's structure and ground state.", "Without a U, the gap in r²SCAN of a compound with moments on an open d shell can be several times too narrow.", "The ground state leaves out spin–orbit coupling, which is strong on Ru, and can change or remove the moments, and with them the order and any gap."]}, "run_times": {"this_calculation": ["Drawing of randomly displaced supercells: 3 s on 4 vCPUs (AMD EPYC).", "Our DFT code, r²SCAN single point, 48 runs (spin-polarised): from 40 s (90 atoms, 6 k-points) to 3.1 min (150 atoms, 8 k-points) on 16 vCPUs (AMD EPYC), summing to 74 min.", "Together these used 20 vCPU-hours."]}}